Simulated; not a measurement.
{"formula": "Bi3NF6", "space_group": "Pbcm", "property": "relaxed structure and formation energy", "method": {"name": "r²SCAN", "program": "dft", "known_error": "On oxides and halides in our tests, it missed measured formation enthalpies by 0.07 eV per atom and volumes by 1% on average. Its competing phases and elements may have used any of our builds. Put on one zero, their energies agreed within 0.13 meV per atom in nine of ten, but about one magnetic run in fifty ended in another state."}, "notes": ["A learned potential took the relaxation's first steps, and DFT finished it. No distortion of lower symmetry was looked for, except any that an order of spins or orbitals brings, so the crystal may be unstable against one.", "The values with spin–orbit coupling rest on a further run, with no atom moved. All the others leave it out. In our tests on four compounds of Pb, formation energies lay 0.12 eV per atom below measured enthalpies on average without the coupling, and 0.03 below with it.", "The hull is built from a list of measured and predicted phases of these elements, in the same method. Most of those were relaxed by a learned potential and then loosely by DFT, which in a few left the potential's cell as it was.", "Without spin–orbit coupling, which lowers free atoms of Tl, Pb, Bi and Po, the cohesive energy is too high.", "A label such as Bi1 counts that element's sites, in the structure's order.", "The formation energy is relative to rhombohedral Bi, N₂ molecules and F₂ molecules.", "Our list of phases has no other structure of this formula, so none was compared.", "Without spin–orbit coupling, the gap in r²SCAN of a compound of Pb, Bi or Po can be far wider than the real one, as it is in PbTe and Bi₂Te₃.", "With spin–orbit coupling a gap in r²SCAN is usually too narrow, so it needn't be nearer the real one than the gap without."], "caution": "Some of these results are doubtful; see the notes after them.", "values": {"formation_energy_eV_per_atom": -2.025, "energy_above_hull_meV_per_atom": 66, "cohesive_energy_eV_per_atom": 3.72, "band_gap_eV": 3.26, "gap_is_direct": false, "least_direct_gap_eV": 3.28, "density_g_per_cm3": 8.15, "volume_Å3_per_atom": 15.39, "magnetic_order": "none", "formation_energy_with_spin_orbit_eV_per_atom": -1.882, "band_gap_with_spin_orbit_eV": 2.94, "least_direct_gap_with_spin_orbit_eV": 2.97, "dimensions_of_bonding": 3, "is_polar": false, "nearest_neighbours_Å": {"Bi–F": 2.23, "Bi–N": 2.24}, "neighbours": {"Bi1": "8 F at 2.23 to 2.44 Å", "Bi2": "5 F (1 at 2.23 and 4 at 2.51 to 2.93 Å) and 2 N at 2.24 and 2.25 Å [1 more F at 3.14 Å]", "N": "4 Bi (2 at 2.24 and 2 at 2.25 Å)", "F1": "4 Bi (2 at 2.51 and 2 at 2.64 Å)", "F2": "2 Bi at 2.23 and 2.42 Å (137° apart)", "F3": "3 Bi (1 at 2.28, 1 at 2.41 and 1 at 2.93 Å, the nearest two 109° apart)", "F4": "3 Bi (1 at 2.23, 1 at 2.44 and 1 at 2.80 Å, the nearest two 141° apart)"}, "shortest_distances_of_other_pairs_Å": {"Bi–Bi": 3.47}, "lowest_mixture_of_other_formulas": [{"formula": "BiF3", "space_group": "Pnma", "share_of_atoms": 0.8, "formation_energy_eV_per_atom": -2.612, "structure_is_from": "the Materials Project"}, {"formula": "N2", "space_group": "Pa-3", "share_of_atoms": 0.1, "formation_energy_eV_per_atom": -0.016, "structure_is_from": "the Materials Project"}, {"formula": "Bi", "share_of_atoms": 0.1}], "energy_above_that_mixture_meV_per_atom": 66}, "structure": {"cell": {"a": 5.791, "b": 5.712, "c": 18.61}, "sites": [["Bi", "4d", 0.2187, 0.0293, 0.25], ["Bi", "8e", 0.2968, 0.0098, 0.5685], ["N", "4c", 0.5133, 0.25, 0], ["F", "4c", 0.0087, 0.25, 0], ["F", "4d", 0.3908, 0.3795, 0.25], ["F", "8e", 0.028, 0.736, 0.1784], ["F", "8e", 0.3742, 0.047, 0.1281]], "relaxed_in": "r²SCAN", "before_relaxation": {"source": "a calculated one from the Materials Project", "space_group": "Pbcm", "cell": {"a": 5.825, "b": 5.807, "c": 18.825}, "sites": [["Bi", "4d", 0.2185, 0.0257, 0.25], ["Bi", "8e", 0.2967, 0.0126, 0.5684], ["N", "4c", 0.5166, 0.25, 0], ["F", "4c", 0.0116, 0.25, 0], ["F", "4d", 0.407, 0.3693, 0.25], ["F", "8e", 0.0376, 0.7361, 0.1785], ["F", "8e", 0.3753, 0.0564, 0.1288]]}}, "notes_on_the_results": {"notes": ["Through its 8 F, Bi1 shares edges with 2 Bi, and corners with 10 Bi. Through its 2 N and 5 F, Bi2 shares edges with 6 Bi, and corners with 6 Bi.", "The relaxed crystal is itself among the listed phases, one from the Materials Project, and the Materials Project or the COD lists a sample in its space group.", "No moments survive from a start with parallel spins.", "The band gap is indirect, from the zone-boundary point k = (0.5, 0, 0) to Γ. The least direct gap lies at Γ. Here k is in the reciprocal axes of the conventional cell.", "Its band edges weren't searched for again with spin–orbit coupling, so its gap with that may be too wide."]}, "run_times": {"relaxation_and_ground_state": ["The learned potential PET-MAD, first guess at the structure, which DFT may not use (40 atoms): 14 s on 4 vCPUs (Intel Xeon).", "r²SCAN single point (40 atoms, 18 k-points, spin-polarised): 18 s on 16 vCPUs (AMD EPYC).", "r²SCAN single point (40 atoms, 12 k-points): 20 s on 4 vCPUs (AMD EPYC).", "r²SCAN relaxation, 3 runs (40 atoms): from 23 s (18 k-points, 8 steps) to 26 s (18 k-points, 7 steps) on 16 vCPUs (AMD EPYC), summing to 73 s.", "r²SCAN single point with band energies, 2 runs (40 atoms, 18 k-points): 13 s (bands at 15 k-points) and 20 s (bands at 48 k-points) on 16 vCPUs (AMD EPYC).", "r²SCAN+SOC single point with band energies (40 atoms, 12 k-points, bands at 13 k-points): 38 s on 16 vCPUs (AMD EPYC).", "Together these used 45 vCPU-minutes."]}}